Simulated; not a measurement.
{"fragment": "Ti(cyclo[CCHCHCHCHCH])(C6H6)", "formula": "TiC12H11", "abbreviations": {"C6H6": "benzene, C6H6"}, "face": "TiSi(210)", "about": "Part of a network of reactions for the thermal atomic layer deposition of TiSi on itself. The slab was cut from the crystal at rev-vdW-DF2's lattice (a = 6.520, b = 3.632, c = 4.994 Å), and is 8.2 Å thick, with its lowest 56% of atoms held and Si outermost. In rev-vdW-DF2 it had the lowest surface energy of 38 endings of 9 low-index faces that aren't polar, each in its smallest cell, at chemical potentials midway between those of the film's equilibria with its two neighbouring solids. In rev-vdW-DF2's tests of this slab with Cl, CO and an adatom, a finer k-mesh than the energies' moved an energy of adsorption by up to 0.005 eV (0.3%), a wider cell (where the site was the same) by 0.006 eV (0.4%), and more held layers by 0.03 eV (1.6%), where the percentages are of those energies' mean size.", "method": "Plane-wave PAW DFT. rev-vdW-DF2 made the structures and vibrations, from starts that learned potentials proposed, and r²SCAN+rVV10, optB88-vdW and RPBE are single points on those structures. optB88-vdW is close kin to rev-vdW-DF2, so their agreement shows little, and RPBE has no dispersion, so it binds large fragments too weakly. A star marks what is adsorbed. Each fragment is alone in its cell on a clean face, where a film that grows is crowded and rough. Energies are electronic, with no zero-point energy unless they say so. The slab is Ti64Si64, with its lowest 72 atoms held, in a cell of 1.95 nm² by 25 Å, with a dipole correction. Its k-mesh is 2×2 shifted for structures and 2×2 shifted for energies, which are extrapolated from a Gaussian smearing of 0.2 eV. Each energy had a search for lower electronic states. rev-vdW-DF2's also tested for a magnet, and the other methods have spin only where it found one. Free molecules and solids were relaxed in rev-vdW-DF2 too, in cells and meshes of their own, and each method has one cutoff for them and the slab. Atoms count as bonded within 1.22 times the sum of their covalent radii plus 0.1 Å, and hollows of different stacking aren't told apart. Wavenumbers are with the slab held still, so by the reduced mass the stretch of a bond to one of its atoms is too low, by up to about half where that atom is much the lighter.", "search": "The learned potential PET-MAD relaxed 112 starts, which were made by docking it at random sites. It then tried 96 changes to the lowest. Another learned potential relaxed 144 more starts. DFT relaxed 4 of the proposed structures.", "known_errors": ["Against 9 binding energies of H, O and small molecules on Ru, Rh and Ir, derived from measurements, the mean absolute error was 0.33 eV (29% of the mean size) in rev-vdW-DF2, 0.49 (43%) in r²SCAN+rVV10, 0.33 (29%) in optB88-vdW and 0.29 (25%) in RPBE. In rev-vdW-DF2, all of them were too strong. RPBE's error is mostly that of NH₃ and two alkanes, which it binds too weakly or not at all. In rev-vdW-DF2, 7 differences between them of over 0.2 eV (0.61 on average) were 25% off, and 100% had the right sign. So rev-vdW-DF2 missed our pass mark (0.2 eV and 25%, with differences under 50% off and 85% right in sign). Trends between faces are barely tested. No measured case had a halogen, a precursor or a large ligand, or was on Mo or a compound.", "In all 26 whole reactions that were checked against tabulated enthalpies (of metal halides, carbonyls and RuO₄), all four methods put the way from the gaseous precursor to the film too far uphill, by a mean 1.6 to 1.9 eV a molecule (47% to 57% of the mean size). Their spread doesn't show this error, and how it's shared among the steps is unknown.", "A random 75 early fragments were searched again, about three times as hard and from another seed. In rev-vdW-DF2 that found a state over 0.1 eV lower (3% of a mean formation energy) in 6 of them, by at most 0.8 eV. The larger ones among them had had about 50 to 65 starts on PET-MAD, where later ones have 112."], "first_starts_that_became_something_else_on_PET-MAD": {"Ti(cyclo[CCHCHCHCHCH])2* + H*": 1, "Ti([CH]1[CH][CH][C]([CH]2[CH][CH][CH][CH][CH]2)[CH][CH]1)*": 1}, "formation_energy_eV": {"reaction": "Ti(solid) + 12 CH4(g) → Ti(cyclo[CCHCHCHCHCH])(C6H6)* + 18.5 H2(g)", "rev-vdW-DF2": 11.15, "r²SCAN+rVV10": 12.92, "optB88-vdW": 11.13, "RPBE": 15.11, "range": "3.98 eV, 32% of their mean size (1.79 eV without RPBE)", "signs": "agree"}, "in_rev-vdW-DF2": {"bonded": "Ti to 2 Si and 3 Ti; C to 1 Ti (×5); C to 1 Si and 1 Ti; C to 2 Ti", "bonds_to_the_slab_Å": {"Ti1–Si(s)": [2.5, 2.6], "Ti1–Ti(s)": [3.09, 3.25, 3.4], "C10–Ti(s)": [2.53], "C14–Si(s)": [2.01], "C14–Ti(s)": [2.4], "C15–Ti(s)": [2.43], "C17–Ti(s)": [2.41], "C19–Ti(s)": [2.43], "C21–Ti(s)": [2.41], "C23–Ti(s)": [2.29, 2.56]}, "own_bonds_Å": {"Ti1–C2": 2.36, "Ti1–C4": 2.27, "C2–C4": 1.43, "Ti1–C6": 2.35, "C4–C6": 1.43, "Ti1–C8": 2.34, "C6–C8": 1.39, "Ti1–C10": 2.2, "C8–C10": 1.45, "Ti1–C12": 2.35, "C2–C12": 1.39, "C10–C12": 1.46, "Ti1–C14": 2.29, "C14–C15": 1.45, "C15–C17": 1.4, "C17–C19": 1.42, "C19–C21": 1.4, "C14–C23": 1.45, "C21–C23": 1.43}, "bader_charge_e": -0.71, "bader_charges_e": {"Ti1": 1.3, "C2": -0.11, "C4": -0.18, "C6": -0.09, "C8": -0.12, "C10": -0.33, "C12": -0.14, "C14": -0.74, "C15": -0.13, "C17": -0.12, "C19": -0.11, "C21": -0.12, "C23": -0.28}, "work_function_eV": {"clean": 4.58, "with_it": 3.94}, "d_band_centre_of_the_bonded_atoms_when_clean_eV": 1.02, "largest_move_of_a_slab_atom_Å": 0.54, "wavenumbers_cm-1": "55 92 100 111 113 145 157 182 195 235 268 297 324 330 369 375 417 418 437 579 589 590 591 606 621 722 769 781 805 828 863 877 890 901 910 923 925 938 957 967 982 995 1022 1032 1056 1114 1124 1136 1137 1200 1271 1317 1321 1357 1386 1389 1394 1435 1440 1477 1499 2729 2819 3039 3065 3078 3081 3092 3095 3098 3110 3124", "poses_and_their_eV_above_it_on_the_structures_mesh": [["Ti to 2 Si and 3 Ti; C to 1 Ti (×5); C to 1 Si and 1 Ti; C to 2 Ti", 0.0], ["Ti to 2 Si and 3 Ti; C to 1 Ti (×2)", 0.06], ["Ti to 2 Si and 2 Ti; C to 1 Ti (×2); H to 1 Ti", 0.23]], "structure_Å": "Ti1 0.00 0.00 1.52; C2 1.35 0.96 3.21; H3 2.44 0.95 3.28; C4 0.60 -0.15 3.70; H5 1.09 -0.98 4.20; C6 -0.83 -0.03 3.72; H7 -1.43 -0.80 4.21; C8 -1.47 1.00 3.04; H9 -2.56 1.04 3.00; C10 -0.71 1.95 2.25; H11 -1.21 2.90 1.94; C12 0.72 2.00 2.53; H13 1.31 2.83 2.13; C14 -1.03 -2.04 1.59; C15 -0.59 -3.34 2.05; H16 0.48 -3.54 2.11; C17 -1.49 -4.37 2.37; H18 -1.12 -5.35 2.65; C19 -2.89 -4.12 2.35; H20 -3.59 -4.90 2.65; C21 -3.36 -2.86 1.97; H22 -4.43 -2.66 1.98; C23 -2.46 -1.87 1.48; H24 -2.89 -0.84 1.33; Si(s) 0.02 0.22 -0.97; Ti(s) -2.44 -0.65 -0.77; Ti(s) -1.23 2.25 -0.21; Ti(s) 2.34 -1.09 -0.44; Si(s) 0.04 -2.02 -0.12; Ti(s) -2.03 -3.66 0.12"}, "notes_on_the_results": {"doubts": ["It has a ring that lies on the slab, and holds its Ti by only one carbon, so it's well on the way to splitting."]}, "run_times": ["a search for a fragment's poses with the learned potential PET-MAD (152 atoms): 1,099 s on 16 vCPUs (AMD EPYC).", "relaxations with a learned potential, and not DFT (152 atoms): 30 s on one shared H100.", "rev-vdW-DF2 relaxation of a slab, 5 runs (128 to 152 atoms): 98 to 1,627 s each on 16 vCPUs (AMD EPYC, Intel Xeon).", "rev-vdW-DF2 single point on a slab, with a search for lower electronic states, 4 runs (128 to 152 atoms): 214 to 851 s each on 16 vCPUs (AMD EPYC, Intel Xeon).", "r²SCAN+rVV10 single point on a slab, with a search for lower electronic states, 2 runs (128 to 152 atoms): 248 to 366 s each on 16 vCPUs (Intel Xeon).", "optB88-vdW single point on a slab, with a search for lower electronic states, 2 runs (128 to 152 atoms): 58 to 106 s each on 16 vCPUs (AMD EPYC, Intel Xeon).", "RPBE single point on a slab, with a search for lower electronic states, 2 runs (128 to 152 atoms): 49 to 154 s each on 16 vCPUs (AMD EPYC, Intel Xeon).", "rev-vdW-DF2 force constants of an adsorbate by finite differences in the DFT code, 4 runs (152 atoms): 2,501 to 2,721 s each on 16 vCPUs (Intel Xeon)."]}